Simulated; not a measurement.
{"step": "CH2CCH* → CH2C* + CH*", "face": "C54-TiSi₂(131)", "about": "Part of a network of reactions for the thermal atomic layer deposition of TiSi2 on itself. The slab was cut from the crystal at rev-vdW-DF2's lattice (a = 4.805, b = 8.267, c = 8.541 Å), and is 7.5 Å thick, with its lowest 50% of atoms held and Si and Ti outermost. In rev-vdW-DF2 its surface energy is 10% above that of the lowest face that was tried, (111), at chemical potentials midway between those of the film's equilibria with its two neighbouring solids. In rev-vdW-DF2's tests of this slab with Cl, CO and an adatom, a finer k-mesh than the energies' moved an energy of adsorption by up to 0.01 eV (0.8%), a wider cell (where the site was the same) by 0.008 eV (0.5%), and more held layers by 0.01 eV (0.7%), where the percentages are of those energies' mean size. By rev-vdW-DF2's static energies this ending would take up more Si even at the film's Si-poor limit, so a lone fragment here binds to a face that would probably be partly covered. The film is taken to be this form of the crystal, though it may grow in another, or be amorphous.", "method": "Plane-wave PAW DFT in our DFT code. rev-vdW-DF2 made the structures and vibrations, from starts that learned potentials proposed, and r²SCAN+rVV10, optB88-vdW and RPBE are single points on those structures. optB88-vdW is close kin to rev-vdW-DF2, so their agreement shows little, and RPBE has no dispersion, so it binds large fragments too weakly. A star marks what is adsorbed. Each fragment is alone in its cell on a clean face, where a film that grows is crowded and rough. Energies are electronic, with no zero-point energy unless they say so. The slab is Ti24Si48, with its lowest 36 atoms held, in a cell of 1.11 nm² by 25 Å, with a dipole correction. Its k-mesh is 2×2 shifted for structures and 3×3 shifted for energies, which are extrapolated from a Gaussian smearing of 0.2 eV. Each energy had a search for lower electronic states. rev-vdW-DF2's also tested for a magnet, and the other methods have spin only where it found one. Wavenumbers are with the slab held still, so by the reduced mass the stretch of a bond to one of its atoms is too low, by up to about half where that atom is much the lighter. Reactants and products are each at their lowest found, and apart, from runs that aren't among those timed here. Atoms count as bonded within 1.22 times the sum of their covalent radii plus 0.1 Å, and hollows of different stacking aren't told apart.", "search": "The learned potential PET-MAD began 18 scans and 40 guesses with the bonds half made, and refined the lowest, which it also tried at 24 other places. Another learned potential climbed from 32 copies of the lowest tops. DFT tried 4 of the lowest paths, and a lower one may exist. Moves between sites and conformers are taken to be faster than the step. One calculator jumped between all these structures, which is the likely cause of any warning on its trajectory's energy.", "known_errors": ["Against 15 barriers of small molecules on Ru, Rh, Ir and NiAl, derived from measurements (three are those of functionals that match molecular beams, one of them RPBE), the mean absolute error was 0.41 eV (46% of the mean size) in rev-vdW-DF2, 0.50 (55%) in r²SCAN+rVV10, 0.35 (39%) in optB88-vdW and 0.16 (18%) in RPBE. On average rev-vdW-DF2 put the 7 from the gas 0.56 eV (77%) too low, the 5 splittings on the surface 0.29 eV (31%) too low and the 3 recombinations 0.28 eV (22%) too high. In rev-vdW-DF2, 29 differences between them of over 0.2 eV (0.87 on average) were 58% off, and 86% had the right sign. So rev-vdW-DF2 missed our pass mark (0.2 eV and 25%, with differences under 50% off and 85% right in sign). RPBE met it. Trends between faces are barely tested. No measured case had a halogen, a precursor or a large ligand, or was on Mo or a silicide.", "A random 162 steps were searched again on PET-MAD alone, about three times as hard and from another seed. In rev-vdW-DF2 its top was over 0.1 eV lower (about 14% of a typical barrier) in 24, and that much higher in 11. Only 10 of the lower ones were converged saddles that lead to the products, and those were at most 0.5 eV lower.", "As a test of the program alone, VASP made r²SCAN+rVV10 single points on the same structures for 1099 steps of smaller fragments without spin. Its barriers differed from our DFT code's by a mean 0.004 eV (0.6% of their mean size), and by at most 0.03."], "outcome": "The top is a saddle that was converged on DFT's forces, with a negative curvature along its mode. DFT relaxations from its two sides gave the structures before and after it. Those could stop at 0.05 eV/Å, so either may be a shelf and no true minimum.", "top_above_the_reactants_eV": {"rev-vdW-DF2": 1.12, "r²SCAN+rVV10": 1.25, "optB88-vdW": 1.1, "RPBE": 1.05, "range": "0.20 eV, 18% of their mean size (0.15 eV without RPBE)"}, "reaction_energy_eV": {"rev-vdW-DF2": 0.05, "r²SCAN+rVV10": -0.07, "optB88-vdW": -0.06, "RPBE": -0.01, "range": "0.12 eV, of values near zero (0.12 eV without RPBE)", "signs": "differ"}, "rates": {"about": "By transition-state theory, at kT/h over the highest in free energy of the top and the two sides, with no tunnelling, diffusion or count of equivalent paths. Where two fragments meet, a constant is per site, and is to be multiplied by both coverages. The adsorbate's atoms vibrate harmonically on a rigid slab, with imaginary modes and those under 50 cm⁻¹ raised to that, which understates the entropy of what is loosely bound.", "°C": [200, 300, 400], "forward": {"rev-vdW-DF2_zero_point_change_to_the_top_eV": -0.06, "rev-vdW-DF2_prefactor_over_the_top_at_300_°C_per_s": "1.1e+13", "log10_rate_constant_per_s": {"rev-vdW-DF2": [1.7, 3.7, 5.2], "r²SCAN+rVV10": [0.3, 2.6, 4.2], "optB88-vdW": [1.9, 3.9, 5.3], "RPBE": [2.4, 4.4, 5.7], "range": [2.1, 1.8, 1.5], "range_without_RPBE": [1.6, 1.3, 1.1]}}, "backward": {"rev-vdW-DF2_zero_point_change_to_the_top_eV": -0.06, "rev-vdW-DF2_prefactor_over_the_top_at_300_°C_per_s": "9.2e+12", "log10_rate_constant_per_s": {"rev-vdW-DF2": [2.0, 4.0, 5.4], "r²SCAN+rVV10": [-0.6, 1.9, 3.6], "optB88-vdW": [1.1, 3.2, 4.7], "RPBE": [2.2, 4.1, 5.5], "range": [2.8, 2.2, 1.9], "range_without_RPBE": [2.6, 2.1, 1.8]}}}, "in_rev-vdW-DF2": {"apart": {"CH2CCH*": "C to 2 Si and 1 Ti; C to 1 Si and 1 Ti; C to 1 Ti", "CH*": "C to 2 Si and 2 Ti", "CH2C*": "C to 2 Si and 1 Ti; C to 1 Ti"}, "along_the_path": {"before": {"eV_against_the_top_on_the_structures_mesh": -0.03, "parting_C1–C3_Å": 1.59, "bonded": "C to 2 Si and 1 Ti; C to 1 Si and 2 Ti; C to 1 Ti"}, "top": {"eV_against_the_top_on_the_structures_mesh": 0.0, "parting_C1–C3_Å": 1.79, "bonded": "C to 2 Si and 1 Ti; C to 1 Si and 2 Ti; C to 1 Ti"}, "after": {"eV_against_the_top_on_the_structures_mesh": -0.75, "parting_C1–C3_Å": 2.88, "bonded": "C to 2 Si and 1 Ti; C to 1 Si and 2 Ti; C to 1 Ti"}}, "at_the_top": {"bonds_to_the_slab_Å": {"C1–Si(s)": [2.04, 2.09], "C1–Ti(s)": [2.08], "C3–Si(s)": [1.98], "C3–Ti(s)": [2.06, 2.42], "C4–Ti(s)": [2.25]}, "own_bonds_Å": {"C1–H2": 1.09, "C1–C3": 1.79, "C3–C4": 1.43, "C4–H5": 1.1, "C4–H6": 1.1}, "bader_charge_e": -2.26, "bader_charges_e": {"C1": -1.18, "H2": 0.09, "C3": -0.95, "C4": -0.28, "H5": 0.03, "H6": 0.02}, "work_function_eV": {"clean": 4.38, "with_it": 4.21}, "d_band_centre_of_the_bonded_atoms_when_clean_eV": 1.09, "largest_move_of_a_slab_atom_Å": 0.24, "wavenumbers_cm-1": "231i 201 252 309 376 446 458 483 598 702 760 930 1004 1201 1391 2960 3036 3091", "structure_Å": "C1 0.00 0.00 1.11; H2 -0.03 -0.13 2.20; C3 0.54 1.71 1.03; C4 -0.04 2.59 1.99; H5 0.59 3.25 2.60; H6 -0.94 2.23 2.53; Ti(s) 0.36 0.76 -0.79; Si(s) 0.92 -1.61 0.16; Si(s) -1.74 -0.47 0.16; Ti(s) -0.60 3.61 0.06; Si(s) 2.03 2.49 -0.01"}}, "run_times": ["a search for a fragment's poses with the learned potential PET-MAD (78 atoms): 519 s on 16 vCPUs (AMD EPYC).", "a search for a step's saddles with the learned potential PET-MAD (78 atoms): 584 s on 16 vCPUs (Intel Xeon).", "rev-vdW-DF2 search for a saddle and its ends in our DFT code, with the learned potential PET-MAD choosing the steps, 2 runs (78 atoms): 227 to 834 s each on 16 vCPUs (AMD EPYC).", "rev-vdW-DF2 relaxation of a slab in our DFT code (72 atoms): 31 s on 16 vCPUs (AMD EPYC).", "rev-vdW-DF2 single point on a slab in our DFT code, with a search for lower electronic states, 3 runs (72 to 78 atoms): 14 to 344 s each on 16 vCPUs (AMD EPYC, Intel Xeon).", "r²SCAN+rVV10 single point on a slab in our DFT code, with a search for lower electronic states, 2 runs (72 to 78 atoms): 104 to 130 s each on 16 vCPUs (AMD EPYC).", "optB88-vdW single point on a slab in our DFT code, with a search for lower electronic states, 2 runs (72 to 78 atoms): 31 to 46 s each on 16 vCPUs (AMD EPYC, Intel Xeon).", "RPBE single point on a slab in our DFT code, with a search for lower electronic states, 2 runs (72 to 78 atoms): 35 to 40 s each on 16 vCPUs (Intel Xeon).", "searches for saddles and their ends with a learned potential, and not DFT (78 atoms): 18 s on one shared H100.", "rev-vdW-DF2 force constants of an adsorbate by finite differences in our DFT code (78 atoms): 618 s on 16 vCPUs (AMD EPYC)."]}